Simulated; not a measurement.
{"formula": "Ca4NiGa", "space_group": "C2/c", "property": "magnetic moments under pressure", "method": {"name": "r²SCAN, from cells of slightly less and more volume with the shape and atoms relaxed, at 0 K", "program": "dft", "known_error": "In our tests of r²SCAN on three strongly magnetic metals, the net moment's fall with pressure was within 12% of the measured one in two of them, but three times too small in YFe₂, and in 29 crystals whose d ln m/d ln V was 1 or more, another meta-GGA found no magnetic order in half, and typically differed by a factor of two in the rest."}, "caution": "Some of these results are doubtful; see the notes after them.", "structure": {"cell": {"a": 9.23, "b": 13.783, "c": 6.391, "beta": 120.83}, "sites": [["Ca", "8f", 0.1224, 0.1763, 0.0871], ["Ca", "8f", 0.2073, 0.4403, 0.2859], ["Ni", "4e", 0, 0.0034, 0.25], ["Ga", "4e", 0, 0.6352, 0.25]], "relaxed_in": "r²SCAN", "starting_structure": "a calculated one from the Alexandria database"}, "values": {"log_moment_slope_with_log_volume": 1.99, "hydrostatic_bulk_modulus_GPa": 26.5}, "ground_state": {"method": "r²SCAN", "program": "dft", "energy_above_hull_meV_per_atom": 92, "magnetic_order": "ferromagnetic"}, "notes_on_the_results": {"notes": ["With 2% less and more volume (steps of 0.02 in ln V), and the shape and atoms relaxed, in the same magnetic order, the pressure changes by +0.54 and −0.52 GPa, which is a bulk modulus of 26.5 GPa. Each 1% of volume changes a by 0.36%, b by 0.37% and c by 0.55%, and the angles too.", "The integral of the spin density's size, which is 0.13 μB per atom, changes by −4.10% when squeezed and by +3.84% when stretched, so d ln m/d ln V is 1.99. The net moment changes by +0.005 and −0.009 μB per formula unit.", "Its elastic constants didn't settle whether the structure is mechanically stable, and these results are for it with its symmetry kept.", "The remaining notes are on the crystal's structure and ground state.", "DFT often gives a metal weak moments that the real one lacks, so this one's may not be real."]}, "run_times": {"this_property": ["r²SCAN relaxation in a fixed cell, 9 runs (12 atoms, 288 k-points, spin-polarised): from 88 s (2 steps) to 4.7 min (3 steps) on 16 vCPUs (Intel Xeon), summing to 28 min."]}}